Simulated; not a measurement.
{"formula": "Cu3(TeO3)2F2", "space_group": "C2/m", "property": "electric field gradients and quadrupole couplings", "method": {"name": "r²SCAN+U+rVV10 (U = 3 eV on Cu)", "program": "dft", "known_error": "In our tests on 74 crystals, none a known magnet or with a U, 83 quadrupole couplings lay typically 10% from the measured ones, but small ones can be far off, and in four salts with nearly degenerate d orbitals Fe's Mössbauer splittings were mostly 1.6 to 3 times too large."}, "notes": ["The gradients are for atoms at rest. Vzz is the tensor's principal value of largest size. A coupling is the size of eQVzz/h, for the isotope's tabulated quadrupole moment Q (Stone, IAEA, INDC(NDS)-0833, 2021). A site's number counts its element's sites in the structure's order.", "Spin–orbit coupling is left out, which can move the gradients at and beside Te. In our tests it moved some heavy elements' by next to nothing, and Bi's in Bi₂Se₃ by over half.", "The gradients are those of the magnetic state, whose order, uneven filling of the orbitals or slight distortion can give a site a gradient or an asymmetry that the structure's symmetry forbids. Where it makes a site's atoms differ, the largest is given. An NQR line leaves out the hyperfine field of that order, which would split it.", "The remaining notes are on the crystal's structure and ground state.", "In our tests on ten oxides and oxychlorides of divalent Cu, the gap in r²SCAN with a U missed measured ones by 0.4 eV on average, and was from 1.0 too narrow to 0.4 too wide.", "r²SCAN+U+rVV10 can choose the wrong magnetic order, or give one to a crystal that really has none."], "caution": "Some of these results are doubtful; see the notes after them.", "structure": {"cell": {"a": 9.214, "b": 6.243, "c": 6.698, "beta": 105.85}, "sites": [["Cu", "2a", 0, 0, 0], ["Cu", "4i", 0.4352, 0, 0.1973], ["Te", "4i", 0.1696, 0, 0.6792], ["O", "4i", 0.3604, 0, 0.8568], ["O", "8j", 0.0734, 0.1956, 0.823], ["F", "4i", 0.3089, 0, 0.3811]], "relaxed_in": "r²SCAN+U+rVV10 (U = 3 eV on Cu)", "starting_structure": "a calculated one from the Open Quantum Materials Database"}, "values": {"sites": {"Cu1": {"Vzz_1e21_V_per_m2": -11.7, "asymmetry": 0.49, "Vzz_axis": "at 90° to its shortest bond (to O)", "isotope": "63Cu", "quadrupole_coupling_size_MHz": 62.4, "highest_NQR_line_MHz": 32.4}, "Cu2": {"Vzz_1e21_V_per_m2": -17.5, "asymmetry": 0.81, "Vzz_axis": "at 86° to its shortest bond (to O)", "isotope": "63Cu", "quadrupole_coupling_size_MHz": 93.3, "highest_NQR_line_MHz": 51.4}, "Te": {"Vzz_1e21_V_per_m2": -44.2, "asymmetry": 0.36}, "O1": {"Vzz_1e21_V_per_m2": 11.2, "asymmetry": 0.2, "isotope": "17O", "quadrupole_coupling_size_MHz": 6.94, "highest_NQR_line_MHz": 2.07}, "O2": {"Vzz_1e21_V_per_m2": -10.3, "asymmetry": 0.7, "isotope": "17O", "quadrupole_coupling_size_MHz": 6.36, "highest_NQR_line_MHz": 1.77}, "F": {"Vzz_1e21_V_per_m2": 7.69, "asymmetry": 0.3}}}, "ground_state": {"method": "r²SCAN+U+rVV10", "program": "dft", "energy_above_hull_meV_per_atom": 75, "magnetic_order": "antiferromagnetic"}, "notes_on_the_results": {"notes": ["By Löwdin's projections, Cu1's d orbitals hold 9.27 electrons, and dxy + dx²−y² − (dxz + dyz)/2 − dz² is −0.64, with z along the axis of Vzz; Cu2's d orbitals hold 9.20 electrons, and dxy + dx²−y² − (dxz + dyz)/2 − dz² is −0.66, with z along the axis of Vzz. These counts move charge from anions to cations, so they compare only between sites with like neighbours, and to about 0.03 electron. A positive imbalance makes Vzz more positive, but uneven p orbitals, which aren't counted, often outweigh it.", "Where the asymmetry is near 1, Vzz's sign and axis say little.", "The remaining notes are on the crystal's structure and ground state.", "The electrons with a U may settle in several states, and this is the lowest that a search found in this cell."]}, "run_times": {"this_property": ["r²SCAN+U+rVV10 single point with electric field gradients (26 atoms, 96 k-points, spin-polarised): 40 s on 16 vCPUs (AMD EPYC).", "r²SCAN+U+rVV10 single point (26 atoms, 96 k-points, spin-polarised): 56 s on 16 vCPUs (AMD EPYC).", "Together these used 26 vCPU-minutes."]}}